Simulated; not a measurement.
{"formula": "Ca2Rh", "space_group": "C2/m", "property": "relaxed structure and formation energy", "method": {"name": "r²SCAN", "program": "dft", "known_error": "On alloys and other crystals with few anions or none in our tests, it missed measured formation enthalpies by 0.05 eV per atom and volumes by 1.5% on average. Its competing phases and elements may have used any of our builds. Put on one zero, their energies agreed within 0.13 meV per atom in nine of ten, but about one magnetic run in fifty ended in another state."}, "notes": ["A learned potential took the relaxation's first steps, and DFT finished it. No distortion of lower symmetry was looked for, except any that an order of spins or orbitals brings, so the crystal may be unstable against one.", "The hull is built from a list of measured and predicted phases of these elements, in the same method. Most of those were relaxed by a learned potential and then loosely by DFT, which in a few left the potential's cell as it was.", "In our tests the cohesive energies of 22 transition metals missed by 0.4 eV per atom on average, and a compound carries its elements' errors in proportion.", "The states at the Fermi level are averaged over about 0.1 eV.", "A label such as Ca1 counts that element's sites, in the structure's order.", "The formation energy is relative to fcc Ca and fcc Rh."], "values": {"formation_energy_eV_per_atom": -0.313, "energy_above_hull_meV_per_atom": 35, "cohesive_energy_eV_per_atom": 3.51, "band_gap_eV": 0.0, "states_at_fermi_level_per_eV_per_atom": 0.48, "unenhanced_sommerfeld_coefficient_mJ_per_K2_per_mol_of_atoms": 1.12, "density_g_per_cm3": 3.79, "volume_Å3_per_atom": 26.73, "magnetic_order": "none", "dimensions_of_bonding": 3, "is_polar": false, "nearest_neighbours_Å": {"Rh–Rh": 2.64, "Ca–Rh": 2.84}, "neighbours": {"Ca1": "5 Rh (2 at 3.00, 2 at 3.07 and 1 at 3.39 Å) and 7 Ca at 3.44 to 3.75 Å", "Ca2": "3 Rh (2 at 2.84 and 1 at 3.17 Å) and 7 Ca at 3.32 to 3.73 Å", "Rh": "1 Rh at 2.64 Å and 8 Ca at 2.84 to 3.39 Å"}, "lowest_mixture_of_other_formulas": [{"formula": "Ca5Rh2", "space_group": "C2/c", "share_of_atoms": 0.875, "formation_energy_eV_per_atom": -0.333, "structure_is_from": "Alexandria"}, {"formula": "CaRh2", "space_group": "P6_3/mmc", "share_of_atoms": 0.125, "formation_energy_eV_per_atom": -0.448, "structure_is_by_analogy": true}], "energy_above_that_mixture_meV_per_atom": 35}, "structure": {"cell": {"a": 11.168, "b": 4.238, "c": 8.107, "beta": 123.29}, "sites": [["Ca", "4i", 0.0841, 0, 0.3748], ["Ca", "4i", 0.3103, 0, 0.9045], ["Rh", "4i", 0.3712, 0, 0.3352]], "relaxed_in": "r²SCAN", "before_relaxation": {"source": "a calculated one from the Alexandria database", "space_group": "C2/m", "cell": {"a": 11.148, "b": 4.263, "c": 8.073, "beta": 122.82}, "sites": [["Ca", "4i", 0.0847, 0, 0.3738], ["Ca", "4i", 0.3128, 0, 0.9074], ["Rh", "4i", 0.3695, 0, 0.3319]]}}, "notes_on_the_results": {"notes": ["Another structure of this formula, one from Alexandria in space group I4/mcm, lies 18 meV per atom below the crystal. That structure has a formation energy of −0.331 eV per atom and 25.7 Å³ per atom, and is listed with 6 atoms in its primitive cell. On its own mesh of k-points, that structure's gap is zero in r²SCAN.", "No lower state came from starting with parallel or opposed spins."]}, "run_times": {"relaxation_and_ground_state": ["The learned potential PET-MAD, first guess at the structure, which DFT may not use (6 atoms): 13 s on 4 vCPUs (AMD EPYC).", "r²SCAN single point, 9 runs (6 atoms): from 10 s (200 k-points, light settings) to 49 s (200 k-points, spin-polarised, light settings) on 4 vCPUs, summing to 2.9 min.", "r²SCAN single point, 4 runs (12 atoms, spin-polarised, light settings): from 10 s to 12 s (both of those: 120 k-points) on 16 vCPUs, summing to 44 s.", "r²SCAN relaxation (6 atoms, 240 k-points, 5 steps): 11 s on 16 vCPUs (AMD EPYC).", "r²SCAN single point with band energies (6 atoms, 288 k-points, bands at 386 k-points): 8 s on 16 vCPUs (AMD EPYC).", "Together these used 29 vCPU-minutes."]}}